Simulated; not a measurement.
{"material": "amorphous SiO₂/largely crystalline HfO₂ with an oxide layer of 50% Hg and 50% Ta", "family": "dipole layers between amorphous silica and largely crystalline hafnia", "design": {"dopant": "Hg", "codopant": "Ta", "share": 50}, "added_cations_1e14_per_cm2": {"Hg": 3.63, "Ta": 3.63}, "method": "Learned potentials made this structure. NEP89 quenched the two films, and PET-MAD relaxed them, and then, with every mass set to 25 u, melted the middle of the stack at 5000 K, held it at 3200 K for 4.5 ps, cooled it to 1400 K in 9 ps and then to 100 K, and relaxed it. r²SCAN at 500 eV (PAW, Γ point, dipole correction) then relaxed it for up to 12 steps, towards 0.12 eV/Å. Atoms tagged 0 stayed where the potentials put them, and those tagged 2 moved as one body. The undoped stacks' and crystalline oxides' values were calculated beforehand in the DFT code, with the same PAW files. A threshold shift is the vacuum step of a blank, which is the same stack with a layer of HfO₂, less this stack's.", "check_against_measurements": "This method missed its check: for six elements, differences between mean shifts were 0.32 V off, where 0.25 was allowed and predicting no change gives 0.44. That supports a large change's direction, and not its size. The other quantities are unchecked. No measured shift was compared for Hg.", "limits": "There is no silicon channel, gate metal or fixed charge, and the layer was put at the interface by hand. The potentials have no explicit long-range electrostatics. PET-MAD's energies favour large dipoles more than r²SCAN's do, so it probably exaggerates differences between layers. The slab's free faces can set its gap. The melt's height is fixed by an assumed volume for each oxide, which the added thickness mostly repeats.", "note": "This is one small glass. Its step scatters from glass to glass by 0.6 to 1.2 V, depending on the layer, so only the mean of many is a prediction. A state's shares are as the DFT code divides it among the atoms, and another division would give other shares.", "zero_of_the_shifts": "The blank only adds HfO₂ to HfO₂, which should shift nothing, yet its vacuum step lies 0.26 ± 0.05 V from that of the stack with no layer, for an unknown cause. So the zero of these shifts is unsure by about that much, and those from the blank were mostly more negative than the measured ones.", "r2SCAN": {"vacuum_step_hafnia_less_silica_eV": -0.957, "slab_gap_eV": 1.945, "highest_filled_state_shares": {"O": 0.94, "Si": 0.0, "Hf": 0.04, "Ta": 0.01, "Hg": 0.0}, "lowest_empty_state_shares": {"O": 0.48, "Si": 0.03, "Hf": 0.01, "Ta": 0.0, "Hg": 0.48}, "threshold_shift_V": -0.651, "largest_force_left_eV_per_angstrom": 0.114, "dopants": {"Hg": {"effective_coordination_number": 2.15, "oxygen_bond_angstrom": 2.072, "share_of_its_oxygens_on_Si": 0.71, "share_of_its_oxygens_on_Hf": 0.29}, "Ta": {"effective_coordination_number": 4.61, "oxygen_bond_angstrom": 1.908, "share_of_its_oxygens_on_Si": 0.18, "share_of_its_oxygens_on_Hf": 0.71}}, "Si_O_Si_bridges": 42, "oxygens_on_one_Si": 12, "O_O_bonds": 0}, "structure_from_the_learned_potentials": {"cell_angstrom": [10.5, 10.5, 29.0], "elements": "O O O Si O Si O Si O O O Si Si O Si O Si O O Si O O O Si Si O O O Si Si O Si O Si O Si O Si O Si O O Si O Si O O O O Si O O O O O O O O O O Si O Si O Si O O O O O Si O Hf Hf O Hf O O O O O O Hf O Hf Hf O Hf O Hf O O O O O Hf Hf Hf O O Hf O Hf O O O O Hf Hf O O O Hf O O O Hf O O Hf O O O Hf O O O O O O Hf O Hf O O O Hf O O Hf O O Hf O O O O Ta O O Hg Hg Hg O Ta O O Hg Ta O O Ta O O O O", "tags": "1110100110100011111010010000001110010101011001001011010100111100100011102221121221221211112211121112121211212121221211222122212121112122121212211111111111111111111111", "positions_angstrom": [[2.307, 5.518, 9.617], [4.927, 1.38, 12.06], [4.583, 0.203, 9.66], [3.048, 6.274, 8.332], [5.592, 5.813, 9.654], [3.704, 4.766, 5.867], [3.866, 1.414, 7.377], [4.179, 0.208, 11.224], [10.486, 9.994, 13.983], [5.513, 8.206, 5.252], [6.868, 5.764, 11.941], [8.765, 9.824, 6.185], [5.03, 0.634, 8.194], [2.208, 0.648, 5.428], [0.212, 0.776, 15.016], [4.476, 9.272, 11.937], [5.737, 7.227, 8.896], [9.513, 9.084, 9.323], [8.582, 1.793, 9.69], [8.962, 6.721, 6.376], [9.329, 0.534, 12.013], [8.94, 5.704, 7.656], [10.147, 10.12, 5.34], [1.259, 4.266, 9.934], [7.987, 1.631, 8.171], [7.657, 6.452, 5.405], [0.04, 3.918, 8.813], [5.44, 9.821, 7.303], [5.764, 9.775, 5.696], [8.961, 4.293, 8.452], [2.617, 0.52, 11.317], [8.234, 8.893, 10.318], [0.669, 0.591, 9.645], [3.611, 1.467, 5.777], [2.461, 5.691, 5.264], [6.006, 4.074, 15.005], [8.666, 0.412, 7.375], [8.168, 1.124, 11.088], [1.766, 6.825, 7.511], [0.604, 9.575, 9.05], [6.324, 6.992, 7.45], [7.993, 4.559, 9.76], [5.868, 2.675, 12.177], [6.371, 1.542, 8.244], [6.106, 6.777, 5.844], [7.366, 10.277, 10.604], [8.414, 3.063, 7.522], [5.112, 5.533, 5.441], [1.569, 8.55, 9.848], [1.471, 6.856, 5.902], [6.963, 8.002, 9.723], [8.908, 8.542, 11.822], [4.819, 0.511, 5.1], [3.139, 6.823, 13.299], [8.879, 8.308, 6.781], [5.707, 3.63, 10.89], [3.632, 4.993, 7.487], [3.628, 3.132, 5.454], [0.762, 4.585, 11.473], [0.706, 2.072, 11.946], [9.17, 9.746, 12.981], [5.747, 5.684, 15.1], [1.202, 9.896, 5.847], [1.726, 8.403, 5.367], [6.627, 4.944, 10.557], [1.096, 9.805, 7.451], [4.09, 7.516, 8.53], [7.354, 10.024, 5.368], [7.387, 2.115, 12.095], [2.086, 2.845, 9.944], [1.509, 1.501, 10.671], [10.402, 6.494, 5.634], [4.096, 9.362, 23.466], [9.353, 9.357, 23.478], [5.243, 0.609, 23.9], [3.245, 9.51, 19.746], [1.65, 3.895, 20.195], [0.317, 2.357, 22.081], [2.305, 3.395, 13.877], [5.568, 5.861, 22.081], [5.239, 4.112, 23.895], [7.497, 3.535, 15.335], [4.092, 5.858, 23.465], [8.099, 2.357, 21.895], [8.316, 2.177, 16.572], [1.434, 0.609, 22.363], [0.24, 7.117, 16.625], [6.211, 6.942, 16.754], [7.187, 2.822, 18.097], [8.054, 5.79, 19.79], [0.32, 9.359, 22.083], [8.094, 5.861, 21.894], [9.467, 4.276, 19.669], [6.914, 8.664, 17.816], [4.258, 2.37, 18.108], [1.429, 7.608, 22.359], [5.486, 4.081, 18.309], [3.112, 2.248, 19.816], [9.362, 7.191, 19.16], [2.803, 0.614, 23.838], [3.192, 2.394, 16.372], [10.496, 7.603, 23.893], [3.256, 6.006, 19.679], [5.238, 7.609, 23.896], [4.344, 0.809, 15.705], [1.767, 9.254, 18.021], [8.057, 0.609, 23.856], [7.936, 9.157, 19.457], [4.093, 2.358, 23.468], [4.425, 9.845, 18.111], [2.842, 5.856, 21.876], [1.599, 0.617, 19.981], [1.43, 4.107, 22.36], [2.848, 9.37, 21.878], [6.868, 4.059, 20.246], [5.574, 9.362, 22.086], [0.63, 0.521, 18.0], [4.209, 4.192, 19.875], [2.799, 4.11, 23.834], [9.351, 2.355, 23.477], [0.314, 5.856, 22.078], [2.178, 4.239, 16.531], [8.054, 7.61, 23.851], [6.684, 4.11, 22.377], [10.496, 4.106, 23.895], [8.057, 6.664, 15.81], [2.846, 2.357, 21.877], [7.9, 9.701, 13.982], [2.8, 7.611, 23.828], [7.459, 0.568, 20.021], [8.222, 2.48, 19.789], [9.69, 2.013, 18.43], [9.348, 5.855, 23.477], [1.781, 2.302, 18.053], [8.053, 4.108, 23.851], [8.103, 9.367, 21.895], [0.65, 4.041, 18.451], [0.0, 0.606, 23.898], [4.174, 0.668, 20.321], [6.688, 0.61, 22.38], [1.514, 7.814, 20.194], [5.573, 2.359, 22.087], [6.683, 7.61, 22.378], [9.862, 9.544, 18.756], [1.605, 0.923, 15.879], [7.025, 0.725, 16.545], [7.046, 7.552, 20.309], [0.675, 3.523, 13.168], [9.698, 4.319, 16.91], [5.563, 3.489, 13.54], [2.192, 7.709, 11.593], [2.694, 5.633, 15.077], [6.128, 9.372, 13.115], [4.972, 3.549, 16.153], [5.456, 10.138, 16.634], [7.053, 5.564, 18.074], [10.244, 2.228, 14.413], [5.056, 6.313, 12.7], [0.563, 7.796, 18.531], [1.478, 5.96, 18.549], [10.352, 5.111, 14.17], [9.668, 5.812, 15.795], [9.73, 0.596, 16.324], [4.571, 5.911, 17.892], [4.101, 7.71, 19.952], [5.4, 8.506, 15.675]]}, "structure_after_r2SCAN": {"cell_angstrom": [10.5, 10.5, 29.0], "elements": "O O O Si O Si O Si O O O Si Si O Si O Si O O Si O O O Si Si O O O Si Si O Si O Si O Si O Si O Si O O Si O Si O O O O Si O O O O O O O O O O Si O Si O Si O O O O O Si O Hf Hf O Hf O O O O O O Hf O Hf Hf O Hf O Hf O O O O O Hf Hf Hf O O Hf O Hf O O O O Hf Hf O O O Hf O O O Hf O O Hf O O O Hf O O O O O O Hf O Hf O O O Hf O O Hf O O Hf O O O O Ta O O Hg Hg Hg O Ta O O Hg Ta O O Ta O O O O", "tags": "1110100110100011111010010000001110010101011001001011010100111100100011102221121221221211112211121112121211212121221211222122212121112122121212211111111111111111111111", "positions_angstrom": [[2.317, 5.496, 9.603], [4.837, 1.22, 11.938], [4.484, 0.137, 9.594], [3.048, 6.274, 8.332], [5.533, 5.688, 9.534], [3.704, 4.766, 5.867], [3.866, 1.414, 7.377], [4.024, 0.087, 11.134], [10.387, 9.715, 13.755], [5.513, 8.206, 5.252], [6.67, 5.612, 11.86], [8.765, 9.824, 6.185], [5.03, 0.634, 8.194], [2.208, 0.648, 5.428], [-0.008, 0.553, 14.719], [4.287, 9.13, 11.797], [5.697, 7.148, 8.878], [9.466, 9.009, 9.225], [8.56, 1.774, 9.692], [8.962, 6.721, 6.376], [9.233, 0.342, 11.916], [8.94, 5.704, 7.656], [10.147, 10.12, 5.34], [1.283, 4.23, 9.895], [7.987, 1.631, 8.171], [7.657, 6.452, 5.405], [0.04, 3.918, 8.813], [5.44, 9.821, 7.303], [5.764, 9.775, 5.696], [8.961, 4.293, 8.452], [2.478, 0.474, 11.249], [8.18, 8.792, 10.195], [0.559, 0.563, 9.539], [3.611, 1.467, 5.777], [2.461, 5.691, 5.264], [5.759, 3.968, 14.664], [8.666, 0.412, 7.375], [8.1, 1.009, 11.022], [1.766, 6.825, 7.511], [0.539, 9.534, 8.998], [6.324, 6.992, 7.45], [7.996, 4.553, 9.75], [5.765, 2.518, 11.966], [6.371, 1.542, 8.244], [6.106, 6.777, 5.844], [7.323, 10.186, 10.446], [8.414, 3.063, 7.522], [5.112, 5.533, 5.441], [1.506, 8.537, 9.818], [1.471, 6.856, 5.902], [6.895, 7.888, 9.722], [8.846, 8.337, 11.649], [4.819, 0.511, 5.1], [2.912, 6.669, 13.172], [8.879, 8.308, 6.781], [5.727, 3.419, 10.63], [3.632, 4.993, 7.487], [3.628, 3.132, 5.454], [0.819, 4.527, 11.437], [0.473, 2.025, 11.721], [9.05, 9.504, 12.812], [5.447, 5.561, 14.773], [1.202, 9.896, 5.847], [1.726, 8.403, 5.367], [6.553, 4.819, 10.452], [1.096, 9.805, 7.451], [4.09, 7.516, 8.53], [7.354, 10.024, 5.368], [7.284, 1.949, 12.05], [2.081, 2.79, 9.872], [1.413, 1.461, 10.546], [10.402, 6.494, 5.634], [3.753, 9.155, 22.976], [9.01, 9.15, 22.988], [4.9, 0.402, 23.41], [2.929, 9.293, 19.278], [1.351, 3.715, 19.727], [-0.027, 2.15, 21.591], [2.126, 3.08, 13.831], [5.225, 5.654, 21.591], [4.896, 3.904, 23.405], [7.276, 3.472, 14.935], [3.749, 5.651, 22.975], [7.756, 2.15, 21.405], [8.063, 2.005, 16.108], [1.091, 0.402, 21.873], [-0.07, 6.942, 16.158], [5.897, 6.825, 16.39], [6.928, 2.65, 17.614], [7.749, 5.595, 19.319], [-0.024, 9.151, 21.593], [7.751, 5.653, 21.404], [9.155, 4.091, 19.232], [6.585, 8.572, 17.375], [4.018, 2.158, 17.659], [1.085, 7.4, 21.869], [5.198, 3.889, 17.872], [2.85, 2.051, 19.348], [9.015, 7.008, 18.649], [2.459, 0.406, 23.349], [2.911, 2.208, 15.913], [10.153, 7.396, 23.403], [2.924, 5.794, 19.214], [4.895, 7.402, 23.406], [4.076, 0.657, 15.215], [1.455, 9.04, 17.562], [7.714, 0.402, 23.366], [7.641, 8.972, 19.03], [3.75, 2.151, 22.978], [4.073, 9.669, 17.612], [2.498, 5.648, 21.386], [1.289, 0.403, 19.549], [1.087, 3.9, 21.871], [2.504, 9.162, 21.388], [6.542, 3.863, 19.753], [5.231, 9.155, 21.596], [0.355, 0.318, 17.627], [3.894, 3.988, 19.417], [2.456, 3.903, 23.344], [9.007, 2.147, 22.988], [-0.03, 5.649, 21.588], [1.902, 4.072, 16.275], [7.71, 7.402, 23.361], [6.341, 3.902, 21.887], [10.152, 3.899, 23.406], [7.719, 6.578, 15.397], [2.503, 2.149, 21.387], [7.772, 9.437, 13.784], [2.456, 7.404, 23.338], [7.173, 0.384, 19.527], [7.931, 2.308, 19.311], [9.429, 1.857, 17.978], [9.005, 5.648, 22.987], [1.526, 2.083, 17.634], [7.709, 3.901, 23.361], [7.759, 9.159, 21.405], [0.365, 3.819, 17.998], [-0.343, 0.399, 23.408], [3.867, 0.444, 19.847], [6.345, 0.403, 21.89], [1.185, 7.609, 19.732], [5.23, 2.152, 21.597], [6.34, 7.403, 21.888], [9.572, 9.352, 18.36], [1.373, 0.696, 15.554], [6.734, 0.606, 16.005], [6.72, 7.349, 19.819], [0.534, 3.376, 13.035], [9.392, 4.2, 16.522], [5.301, 3.421, 13.205], [1.996, 7.634, 11.56], [2.459, 5.529, 14.929], [5.993, 9.154, 12.908], [4.713, 3.393, 15.758], [5.164, 9.997, 16.186], [6.752, 5.383, 17.599], [10.003, 2.034, 14.163], [4.813, 6.183, 12.505], [0.24, 7.6, 18.074], [1.139, 5.781, 18.104], [10.086, 4.932, 13.831], [9.299, 5.668, 15.398], [9.452, 0.356, 15.96], [4.258, 5.733, 17.454], [3.776, 7.5, 19.485], [5.103, 8.37, 15.219]]}, "run_times": ["melt and quench of 2 cells with the learned potential PET-MAD, 64 runs (166 atoms): 2,967 to 5,848 s each on 4 vCPUs (AMD EPYC, Intel Xeon).", "r²SCAN relaxation, 120 runs (166 atoms): 178 to 1,209 s each on 16 vCPUs (AMD EPYC, Intel Xeon).", "HSE06 single point, 3 runs (166 atoms): 631 to 930 s each on 16 vCPUs (AMD EPYC, Intel Xeon)."]}